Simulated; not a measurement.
{"molecule": "As(OEt)3", "what": "The cross section and rate for the ionisation of triethoxyarsine by electrons, with its polarisability, in the gas", "formula": "C6H15AsO3", "ligands": {"OEt": "ethoxo"}, "about": "Each species is calculated as one molecule in vacuum, in its lowest form found. Molecules are chosen to fill series, and some have never been made.", "series": ["The ions of M(OEt)3, in the gas", "The ions of AsX3, in the gas", "The ions of AsH₃₋ₙ(OEt)ₙ, in the gas", "The ions of AsCl₃₋ₙ(OEt)ₙ, in the gas", "The ions of As(OEt)ₙ, in the gas"], "method": {"structure": "The lowest form found of the neutral, a singlet, from starts that the learned potential OrbMol-v2 proposed. It was relaxed in ωB97X-D3(BJ), in PySCF.", "cross_section": "The binary-encounter-Bethe (BEB) model of Kim and Rudd (Phys. Rev. A 50, 3954), a formula with no fitted constant, on the binding and kinetic energies of Hartree–Fock orbitals from PySCF 2.15.1. Those are in def2-TZVP. The level with the largest share (91%) of the orbital that ωB97X-D3(BJ)'s ion lacks is moved to ωB97M-V's vertical ionisation energy, as is any that lies above that, and the others keep Hartree–Fock's energies, which are often too deep. The rates depend strongly on those levels, so they're rougher than the peak. It's the total over all the ions that a collision gives, but leaves out excitation followed by autoionisation. Orbitals of like energies are listed together. Atoms beyond Ne have that basis uncontracted, and SBKJC core potentials, after Huo and Kim (Chem. Phys. Lett. 319, 576). Ionisation from those cores is left out.", "on_G₀W₀'s_levels": "The same sum, on ωB97X-D3(BJ)'s orbitals in that basis, with their binding energies from PySCF's G₀W₀ (density-fitted, by analytic continuation), and with no level moved. Each estimates a band of the photoelectron spectrum, without spin–orbit coupling, though beyond about 20 eV a real band often breaks up into satellites. Levels that DFT puts deeper than 40 eV only keep DFT's energies, and are marked so. A level's make-up is Löwdin's, in the free atoms' orbitals.", "dipole_and_polarisability": "ωB97M-V without its VV10 term, in PySCF, with all electrons in x2c-TZVPPall and diffuse functions. The polarisability is the electronic part alone, from the dipole in small static fields."}, "checks_against_measurements": ["On 13 measured peak cross sections of main-group molecules (etchants, CO2 and halides of Si, Ga, Ge and Sn), BEB on Hartree–Fock's levels is off by a mean of 1.54 Å² (20.6%), and it misses the limits that were set beforehand (20% in values, 50% in their differences, and 85% of those with the right sign). Its mean signed error is -9.8%, and its largest is 3.71 Å². Its differences between related molecules are 38% off, and 10 of the 11 that are clearly not zero have the right sign. On those 13, BEB on G₀W₀'s levels is off by 22.7%, and misses the limits too. On 7 more (alcohols, oxides of nitrogen and C2H2), which are too few to judge, the two are off by 12.5% and 20.6%, or 16.1% and 19.5% with a rough value for SiMe4.", "The rates, and the cross sections away from the peak, aren't checked.", "On 240 measured photoelectron bands up to 20 eV, of 50 small closed-shell molecules with no metal (matched in order), G₀W₀ is off by a mean of 0.24 eV (1.6%) and at most 1.0 eV, which passes the limit of 3% that was set beforehand. On 58 measured first bands of closed shells, many with heavy atoms, G₀W₀ is off by a mean of 0.15 eV (1.3%) and at most 0.5 eV, which passes the limit of 3% that was set beforehand. Radicals' aren't checked.", "On 16 measured polarisabilities (of hydrides, halides, three metallocenes and OsO4), ωB97M-V is off by a mean of 0.31 Å³ (3.6%), which passes the limit of 6% that was set beforehand, as do its trends. It had no case like this one, so this counts as unchecked."], "vertical_ionisation_energy_eV": {"ωB97M-V": 9.41, "PBE0-D3(BJ)": 9.12, "r²SCAN-D4": 8.87, "B2GP-PLYP-D3(BJ)": 9.44}, "Hartree–Fock_orbitals_[binding_eV,kinetic_eV,electrons]": [[10.5, 39.0, 2, "moved to the ionisation energy"], [11.9, 54.9, 2], [12.0, 49.2, 2], [12.4, 43.1, 2], [12.4, 48.0, 2], [12.9, 42.5, 2], [13.5, 35.5, 2], [14.2, 33.5, 4], [14.2, 36.2, 2], [14.6, 34.9, 4], [15.0, 36.0, 2], [15.7, 43.2, 4], [15.8, 39.2, 2], [17.1, 33.3, 2], [17.6, 34.3, 4], [18.1, 36.1, 4], [21.1, 37.5, 2], [22.7, 38.6, 4], [23.3, 36.4, 2], [27.4, 38.6, 6], [36.2, 69.9, 4], [37.4, 62.6, 2], [306.0, 436.0, 12], [559.3, 794.4, 6]], "BEB_cross_section_Å²": {"10 eV": 0.0783, "12 eV": 0.364, "15 eV": 1.86, "20 eV": 6.45, "30 eV": 14.1, "50 eV": 21.0, "70 eV": 22.9, "100 eV": 22.8, "200 eV": 18.6, "500 eV": 11.1, "1000 eV": 6.81}, "its_peak": {"eV": 82, "Å²": 23.1}, "BEB_rate_coefficient_for_Maxwellian_electrons_m³_per_s": {"kT = 2 eV": {"value": 3.2e-16, "with_the_methods'_highest_and_lowest_ionisation_energies": [3.2e-16, 3.8e-16]}, "kT = 3 eV": {"value": 3e-15, "with_the_methods'_highest_and_lowest_ionisation_energies": [3e-15, 3.3e-15]}, "kT = 5 eV": {"value": 2.3e-14, "with_the_methods'_highest_and_lowest_ionisation_energies": [2.3e-14, 2.4e-14]}, "kT = 10 eV": {"value": 1.4e-13, "with_the_methods'_highest_and_lowest_ionisation_energies": [1.4e-13, 1.4e-13]}}, "on_G₀W₀'s_levels": {"G₀W₀_levels_[binding_eV,kinetic_eV,electrons,make-up]": [[9.7, 46.9, 2, "51% O 2p, 21% As 4p"], [10.4, 58.9, 2, "73% O 2p"], [10.6, 54.6, 2, "65% O 2p"], [11.0, 53.2, 2, "61% O 2p"], [11.3, 45.6, 2, "40% O 2p, 27% H 1s"], [11.8, 44.9, 2, "36% O 2p, 34% C 2p"], [12.6, 36.5, 2, "42% C 2p, 32% H 1s"], [13.2, 35.6, 4, "45% C 2p, 33% H 1s"], [13.6, 33.8, 6, "48% C 2p, 31% H 1s"], [14.0, 36.8, 2, "58% C 2p, 20% H 1s"], [14.4, 40.0, 6, "49% C 2p, 28% O 2p"], [15.9, 30.8, 4, "55% C 2p, 23% H 1s"], [16.2, 33.2, 2, "45% C 2p, 26% O 2p"], [16.5, 37.1, 4, "38% C 2p, 36% O 2p"], [19.0, 38.4, 2, "26% C 2p, 21% H 1s"], [20.3, 40.0, 4, "32% C 2s, 31% H 1s"], [20.9, 37.2, 2, "26% O 2p, 25% C 2s"], [24.1, 39.7, 6, "51% C 2s, 24% H 1s"], [30.4, 69.9, 4, "66% O 2s"], [31.5, 61.0, 2, "60% O 2s"], [280.0, 435.5, 12, "99% C 1s", "DFT's"], [522.8, 793.8, 6, "100% O 1s", "DFT's"]], "BEB_cross_section_Å²": {"10 eV": 0.0349, "12 eV": 0.665, "15 eV": 2.98, "20 eV": 8.6, "30 eV": 17.2, "50 eV": 24.6, "70 eV": 26.4, "100 eV": 26.0, "200 eV": 21.0, "500 eV": 12.4, "1000 eV": 7.57}, "its_peak": {"eV": 78, "Å²": 26.5}, "BEB_rate_coefficient_for_Maxwellian_electrons_m³_per_s": {"kT = 2 eV": 4.6e-16, "kT = 3 eV": 4.2e-15, "kT = 5 eV": 3e-14, "kT = 10 eV": 1.7e-13}, "agreement": "Its first level, at 9.68 eV, is 3% above ωB97M-V's vertical ionisation energy. Its peak is 15% above that on Hartree–Fock's levels, and its rate at kT = 3 eV is 41% above theirs."}, "in_ωB97M-V": {"dipole_moment_D": 1.46, "mean_polarisability_Å³": 17.8}, "atoms_in_ωB97X-D3(BJ)_Å": "As 0.000 0.000 0.000; C 1.569 2.916 -2.293; C 1.159 2.271 -0.982; O 0.172 1.274 -1.240; H 2.007 2.169 -2.972; H 0.694 3.363 -2.790; H 2.313 3.709 -2.117; H 0.745 3.027 -0.289; H 2.042 1.825 -0.483; C -2.162 -2.335 -2.491; C -1.004 -1.443 -2.086; O -1.328 -0.806 -0.850; H -3.082 -1.740 -2.602; H -1.949 -2.830 -3.452; H -2.342 -3.109 -1.730; H -0.810 -0.676 -2.855; H -0.078 -2.043 -1.978; C -3.410 0.754 1.218; C -2.173 1.530 0.803; O -0.981 0.833 1.193; H -3.446 -0.213 0.694; H -3.405 0.567 2.303; H -4.320 1.324 0.968; H -2.168 1.709 -0.285; H -2.139 2.512 1.305", "run_times": ["ωB97X-D3(BJ) relaxations of a neutral species, with its vibrations, and its single points in four functionals and with spin–orbit coupling, and its ions at that structure, its Hartree–Fock orbitals and its dipole in small fields, in PySCF (25 atoms): 1,980 s on 16 vCPUs (Intel Xeon).", "ωB97X-D3(BJ) single points of a neutral and its cation, with the neutral's Hartree–Fock orbitals and G0W0 levels, in PySCF (25 atoms): 295 s on 16 vCPUs (Intel Xeon)."]}